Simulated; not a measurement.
{"formula": "Na2PtS2", "space_group": "Cmc2_1", "property": "piezoelectric response", "method": {"name": "r²SCAN, from the Berry phases and stresses of strained cells, the Born charges and the vibrations at Γ, at 0 K", "program": "dft", "known_error": "In our tests of r²SCAN on three crystals like wurtzite, d₃₃ was 2 to 20% from the measured one, and a soft crystal's coefficients, or those whose electrons' and atoms' parts largely cancel, can be much further off."}, "notes": ["The coefficients are the independent ones of one domain, in Voigt's notation, with x along a and y in the plane of a and b. e is for a held strain, and d for a free crystal. Both change sign in the inverted crystal.", "The values leave out spin–orbit coupling.", "The remaining notes are on the crystal's structure and ground state.", "The gap in r²SCAN is typically 20 to 30% too narrow, by our tests."], "caution": "Some of these results are doubtful; see the notes after them.", "structure": {"cell": {"a": 3.56, "b": 10.368, "c": 10.844}, "sites": [["Na", "4a", 0, 0.0676, 0], ["Na", "4a", 0, 0.3282, 0.2156], ["Pt", "4a", 0, 0.3647, 0.8772], ["S", "4a", 0, 0.0506, 0.2593], ["S", "4a", 0, 0.2198, 0.4955]], "relaxed_in": "r²SCAN", "starting_structure": "a calculated one from the Materials Project"}, "values": {"largest_longitudinal_e_C_per_m2": 0.07, "largest_longitudinal_d_pC_per_N": 2.3, "largest_shear_d_pC_per_N": 6.3, "size_of_hydrostatic_d_pC_per_N": 1.5, "largest_longitudinal_g_mV_m_per_N": 20.2, "largest_thickness_coupling_k2_percent": 0.1, "largest_shear_thickness_coupling_k2_percent": 0.4, "largest_clamped_film_e31f_C_per_m2": 0.1, "largest_harvesting_figure_GPa": 0.14, "e_C_per_m2": {"e15": -0.06, "e24": -0.07, "e31": 0.03, "e32": 0.06, "e33": 0.07}, "d_pC_per_N": {"d15": -6.3, "d24": -3.3, "d31": -0.1, "d32": 0.6, "d33": 1.0}, "elastic_constants_GPa": {"C11": 155, "C12": 27.3, "C13": 25.6, "C22": 57.4, "C23": 32.9, "C33": 54.4, "C44": 22.1, "C55": 10.2, "C66": 16.7}}, "ground_state": {"method": "r²SCAN", "program": "dft", "energy_above_hull_meV_per_atom": 0, "magnetic_order": "none"}, "notes_on_the_results": {"notes": ["The longitudinal e is largest in size along c, at +0.07 C/m². Of that, 0.00 comes from the electrons with the atoms held, and +0.07 from the atoms' shifts, to which the vibration at 114 cm⁻¹ (84% Na and 11% Pt, by kinetic energy) gives +0.13.", "A plate's most nearly longitudinal thickness vibration has a coupling k² of up to 0.1%, with the plate's normal along c. Along it, the static permittivity with the cell held is 10.2, and the stiffness against stretching is 54 GPa. A shear thickness vibration's k² is up to 0.4%, with the normal along b. Its motion is along (x, y, z) = (0.00, 0.00, 1.00), with an e of 0.07 C/m² in size and a stiffness at zero field of 22.1 GPa. The static permittivity along that normal is 7.4.", "In a film that its substrate holds in the plane, the transverse coefficient e₃₁,f, which is the charge on its faces for a stretch in the plane, is up to 0.10 C/m² in size, with the film's normal along (x, y, z) = (0.00, 0.74, 0.67). With that normal, e₃₁,f is +0.10 C/m² for a stretch along (x, y, z) = (0.00, −0.67, 0.74), against +0.02 for one across that. Of the +0.10, +0.02 comes from the electrons with the atoms held, and +0.08 from the atoms' shifts, to which the vibration at 226 cm⁻¹ (50% S and 49% Na, by kinetic energy) gives +0.11. The harvesting figure e₃₁,f²/ε is up to 0.14 GPa, with the normal along (x, y, z) = (0.00, 0.75, 0.66), where the film's relative permittivity is 8.6.", "In size, the largest longitudinal d is 2.3 pC/N, along (x, y, z) = (0.84, 0.00, 0.54). The largest voltage coefficient g of a plate with electrodes on its faces, which is d over the free crystal's permittivity, both along its normal, is 20.2 mV m/N, along (x, y, z) = (0.82, 0.00, 0.57). The largest shear coefficient of any cut is 6.3 pC/N in size, with the field along a, and the shear in a plane that contains the field. The hydrostatic coefficient, which is the polarisation that an equal pressure on all sides gives, is 1.5 pC/N in size. For a field along the polar axis, in whichever sense gives the larger result, the least of the three principal strain coefficients is −0.1 pC/N. That is no further from zero than its error of 0.8 pC/N, so its sign isn't settled.", "No total e here reaches 0.1 C/m², and two programs' values can differ by 0.02 C/m², so e and the figures that follow from it are rough."]}, "run_times": {"this_property": ["r²SCAN DFPT Γ-point phonons, permittivity and Born charges with their ground state (10 atoms, 80 k-points, further k-points of its own for the field's response): 40 s on 16 vCPUs (AMD EPYC).", "r²SCAN single point with Berry-phase polarisation, 7 runs (10 atoms, 243 k-points): 20 to 28 s each on 4 vCPUs (AMD EPYC), summing to 2.9 min.", "Together these used 22 vCPU-minutes."]}}